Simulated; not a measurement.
{"formula": "Sc6Mg2Fe", "space_group": "Amm2", "property": "orbital make-up of the electronic states", "method": {"name": "r²SCAN, with Löwdin's projections of the states", "program": "our DFT code", "known_error": "In our tests on 61 crystals, our DFT code and VASP agreed within 0.05 eV on a centre and 1 point on a share nine times in ten, but another choice of orbitals often changes a share by 10 to 60% of itself, and typically moves a centre by 0.1 eV, or by 0.3 for an early metal's d and 0.7 for a metal's p."}, "notes": ["Our DFT code projects the states on free atoms' orbitals, made orthogonal by Löwdin's method, and our own script averages over energy, so counts and shares are approximate.", "A shell's centre is the mean energy of the middle 80% of its filled states, over all its element's atoms, and its marks are the means around their 10% and 90% points. Its count includes its share of the bonds, so a formally empty shell has one too.", "Energies are from the Fermi level, and states are counted down to −12 eV, or −17 for Sc 3d. A shell may have gaps between its marks, so its centre is a mean and needn't be a level. Weight in a distant band can pull a mark far out, and the centre too.", "Densities of states are of both spins, and are converged to about 5%, except beside narrow peaks and in dips. Those at the Fermi level are averaged over about 0.1 eV, so beside a steep edge they take in its tail.", "The rest of the states lies in shells that aren't named, such as most elements' outer s, or in no orbital, as between the atoms. Most metals' empty p shells aren't projected on, so their neighbours' counts and shares take in part of that weight.", "The d shell of Sc is wide enough to take in part of the neighbours' states, so its weight in the filled states and at the Fermi level can be too high.", "The remaining notes are on the crystal's structure and ground state.", "r²SCAN puts the magnetic metals Cr, Fe and Co too low in energy beside many of their compounds, so one that has been made can seem unstable, most of all where that element is among its competing phases.", "r²SCAN can give a metal moments that are too large, or that the real one lacks, and can choose the wrong order."], "structure": {"cell": {"a": 3.424, "b": 14.386, "c": 8.465}, "sites": [["Sc", "2a", 0, 0, 0], ["Sc", "2b", 0.5, 0, 0.3511], ["Sc", "4d", 0, 0.1152, 0.616], ["Sc", "4e", 0.5, 0.1813, 0.9253], ["Mg", "4d", 0, 0.1707, 0.242], ["Fe", "2b", 0.5, 0, 0.7624]], "relaxed_in": "r²SCAN", "starting_structure": "a calculated one from the Alexandria database"}, "values": {"filled_shells": {"Sc 3d": {"electrons_per_atom": 1.9, "centre_eV": -1.0, "lower_mark_eV": -2.5, "upper_mark_eV": -0.2}, "Fe 3d": {"electrons_per_atom": 6.9, "centre_eV": -1.91, "lower_mark_eV": -2.8, "upper_mark_eV": -0.5}}, "states_at_the_fermi_level_per_eV_per_atom": 0.93, "mean_states_per_eV_per_atom_in_ranges_from_the_fermi_level": {"−1.5 to 0 eV": 1.05, "−0.3 to 0 eV": 1.22, "0 to 0.3 eV": 0.97, "0 to 1.5 eV": 1.13}, "shares_at_the_fermi_level_percent": {"Sc 3d": 75, "Fe 3d": 3, "the rest": 22}, "states_at_the_fermi_level_per_eV_per_atom_of_its_element": {"Sc 3d": 1.04, "Fe 3d": 0.28}}, "ground_state": {"method": "r²SCAN", "program": "our DFT code", "energy_above_hull_meV_per_atom": 98, "magnetic_order": "ferrimagnetic"}, "notes_on_the_results": {"notes": ["Within 1.5 eV of the Fermi level the density of states, per eV and atom and averaged over about 0.1 eV, is highest (1.46) at −0.45 eV. Within 1.5 eV of the Fermi level it is lowest (0.68) at −1.05 eV."]}, "run_times": {"this_property": ["Our DFT code, r²SCAN single point with density of states (9 atoms, 250 k-points, 1,539-point k-mesh for the density of states, spin-polarised): 92 s on 16 vCPUs (AMD EPYC)."]}}